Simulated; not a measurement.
{"formula": "Y2Ru3Rh", "space_group": "R-3m", "property": "optical response and colour of a metal", "method": {"name": "r²SCAN", "program": "dft", "known_error": "In our tests on 21 metals, its reflectance near 633 nm missed the measured one by 4 percentage points in the median, but by 19 to 28 in copper, TiN and AuAl₂, and in an earlier test by 38 in VN."}, "notes": ["The spectrum is that of independent particles, without local fields or spin–orbit coupling. The free electrons' damping isn't calculated, but taken as 0.1 eV. The transitions between bands are smeared by 0.1 eV, and their lifetimes, which would smooth peaks and dips, are left out.", "A reflectance is a flat surface's at normal incidence, and the colour is that of its mirror reflection in daylight. They and ε are means over polarisations. The film is free-standing and has that mean ε, and the sunlight is AM1.5G. The sphere is far smaller than the wavelength, and a value for a range is a mean over photon energy.", "The lowest plasmon is taken as the first energy at which ε₁ rises through zero with an ε₂ under 2, or under 5 if that zero is sharp. The strongest peak of energy loss can lie far higher. Over 8 eV ε₁ often grazes zero, so the plasmon can be many eV wide, and another zero could have counted. Its energy hasn't been tested against measurement."], "structure": {"cell": {"a": 5.196, "c": 13.575}, "sites": [["Y", "6c", 0, 0, 0.3782], ["Ru", "9d", 0.5, 0, 0.5], ["Rh", "3a", 0, 0, 0]], "relaxed_in": "r²SCAN", "starting_structure": "a calculated one from the Alexandria database"}, "values": {"unscreened_plasma_energy_of_free_electrons_eV": 3.71, "least_unscreened_plasma_energy_over_polarisations_eV": 2.87, "polarisation_of_plasmon_and_onset": "across c", "lowest_plasmon_eV": 10.28, "interband_onset_eV": null, "reflectance_percent": {"450 nm": 66, "550 nm": 69, "633 nm": 72, "650 nm": 72}, "permittivity_at_633_nm": {"ε1": -17, "ε2": 36}, "interband_ε2": {"0.5 eV": 82, "0.75 eV": 60, "1 eV": 53, "1.25 eV": 54, "1.5 eV": 61, "2 eV": 34, "3 eV": 14, "5 eV": 7.8}, "plasmonic_quality_−ε1/ε2_at_633_nm": 0.47, "colour_CIELAB": {"L*": 87, "a*": -1, "b*": 3, "C*": 3}, "sunlight_absorbed_by_an_opaque_piece_percent": 31, "daylight_through_a_10_nm_film_percent": 13, "width_of_hyperbolic_range_eV": 0.0, "absorption_of_a_small_sphere_in_water_um2_per_um3": {"400 to 700 nm": 11, "700 to 1350 nm": 2.4}, "mean_interband_ε2_from_800_to_2500_nm": 60}, "ground_state": {"method": "r²SCAN", "program": "dft", "energy_above_hull_meV_per_atom": 26, "magnetic_order": "none"}, "notes_on_the_results": {"notes": ["The free electrons' plasma energy is 3.71 eV (4.1 across c and 2.9 along c). The plasmon is given for light polarised across c, where the crystal conducts best. That polarisation's ε₁ first rises through zero at 0.82 eV, but with an ε₂ of 55 that is too damped to count as a plasmon. The lowest zero that is sharp, or has little loss, is the plasmon at 10.28 eV.", "For light polarised across c, the ε₂ of the transitions between bands is already over 1 at 0.3 eV, the lowest energy that is looked at, so no onset is given. A clear window, in which it stays under 1 just above the plasmon, is looked for only where the plasmon lies under 5 eV.", "The absorption of a small sphere of it in water has no strong, clear peak between 0.5 and 5 eV, but rises to 68 μm² per μm³ by 5 eV. The sphere's plasmon needs ε₁ near −3.5 and a small ε₂.", "From 0.40 eV to 0.82 eV, ε₁ is negative for one polarisation and positive for another, and that is the widest of several such stretches. But to count as hyperbolic it has to be larger in size than ε₂ in both, and no such range is 0.05 eV wide. Within that stretch it comes nearest at 0.68 eV, where ε is −15 + 75i across c and 21 + 67i along c."]}, "run_times": {"this_property": ["r²SCAN single point with independent-particle optics (6 atoms, 9×9×9 k-mesh, 107 bands, k·p interpolation between the k-points): 64 s on 4 vCPUs (AMD EPYC)."]}}